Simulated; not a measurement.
{"formula": "RbKZn2BiAs", "space_group": "P3m1", "property": "orbital make-up of the electronic states", "method": {"name": "r²SCAN+rVV10, with Löwdin's projections of the states", "program": "our DFT code", "known_error": "In our tests on 61 crystals, our DFT code and VASP agreed within 0.05 eV on a centre and 1 point on a share nine times in ten, but another choice of orbitals often changes a share by 10 to 60% of itself, and typically moves a centre by 0.1 eV, or by 0.3 for an early metal's d and 0.7 for a metal's p."}, "notes": ["Our DFT code projects the states on free atoms' orbitals, made orthogonal by Löwdin's method, and our own script averages over energy, so counts and shares are approximate.", "A shell's centre is the mean energy of the middle 80% of its filled states, over all its element's atoms, and its marks are the means around their 10% and 90% points. Its count includes its share of the bonds, so a formally empty shell has one too.", "In our tests against measurement (in arXiv:1505.05245 and arXiv:2007.11150), r²SCAN put the d states of Zn and Cd 1.6 to 3.2 eV too high.", "Energies are from the Fermi level, and states are counted down to −17 eV. A shell may have gaps between its marks, so its centre is a mean and needn't be a level. Weight in a distant band can pull a mark far out, and the centre too.", "Densities of states are of both spins, and are converged to about 5%, except beside narrow peaks and in dips. Those at the Fermi level are averaged over about 0.1 eV, so beside a steep edge they take in its tail.", "The empty d shells of Rb and K aren't projected on, though those of Ca, Sr and Ba are. So the other atoms' figures take in part of that weight, and can read up to about a fifth higher than they would beside one of those three.", "The rest of the states lies in shells that aren't named, such as most elements' outer s, or in no orbital, as between the atoms. Most metals' empty p shells aren't projected on, so their neighbours' counts and shares take in part of that weight.", "These states are calculated without spin–orbit coupling, which would split Bi 6p and Rb 4p."], "caution": "The crystal's structure or ground state is in some doubt; see the notes after the results.", "values": {"filled_shells": {"Rb 4p": {"electrons_per_atom": 6.0, "centre_eV": -12.36, "lower_mark_eV": -12.5, "upper_mark_eV": -12.1}, "K 3p": {"electrons_per_atom": 6.0, "centre_eV": -14.94, "lower_mark_eV": -15.0, "upper_mark_eV": -14.9}, "Zn 3d": {"electrons_per_atom": 10.0, "centre_eV": -7.68, "lower_mark_eV": -7.8, "upper_mark_eV": -7.5}, "Bi 6s": {"electrons_per_atom": 1.8, "centre_eV": -11.05, "lower_mark_eV": -11.8, "upper_mark_eV": -7.2}, "Bi 6p": {"electrons_per_atom": 4.6, "centre_eV": -2.23, "lower_mark_eV": -5.2, "upper_mark_eV": -1.0}, "As 4s": {"electrons_per_atom": 1.8, "centre_eV": -10.79, "lower_mark_eV": -11.3, "upper_mark_eV": -7.8}, "As 4p": {"electrons_per_atom": 4.6, "centre_eV": -2.43, "lower_mark_eV": -5.1, "upper_mark_eV": -1.4}}, "states_at_the_fermi_level_per_eV_per_atom": 0.046, "mean_states_per_eV_per_atom_in_ranges_from_the_fermi_level": {"−1.5 to 0 eV": 0.31, "−0.3 to 0 eV": 0.049, "0 to 0.3 eV": 0.021, "0 to 1.5 eV": 0.22}, "shares_at_the_fermi_level_percent": {"Bi 6p": 68, "As 4p": 6, "As 4s": 5, "Zn 3d": 3, "the rest": 18}, "states_at_the_fermi_level_per_eV_per_atom_of_its_element": {"Zn 3d": 0.004, "Bi 6s": 0.0, "Bi 6p": 0.19, "As 4s": 0.013, "As 4p": 0.018}}, "structure": {"cell": {"a": 4.455, "c": 10.608}, "sites": [["Rb", "1a", 0, 0, 0], ["K", "1a", 0, 0, 0.4764], ["Zn", "1b", "1/3", "2/3", 0.2484], ["Zn", "1c", "2/3", "1/3", 0.7201], ["Bi", "1b", "1/3", "2/3", 0.7334], ["As", "1c", "2/3", "1/3", 0.2468]], "relaxed_in": "r²SCAN+rVV10", "starting_structure": "a calculated one from the Open Quantum Materials Database"}, "ground_state": {"method": "r²SCAN+rVV10", "program": "our DFT code", "energy_above_hull_meV_per_atom": 58, "magnetic_order": "none"}, "notes_on_the_results": {"notes": ["Within 1.5 eV of the Fermi level the density of states, per eV and atom and averaged over about 0.1 eV, is highest (1.00) at −1.45 eV. It stays above half of that from −2.48 to −1.07 eV, which reaches beyond those 1.5 eV. Within 1.5 eV of the Fermi level it is lowest (0.019) at +0.30 eV.", "The remaining notes are on the crystal's structure and ground state.", "The ground state's bands, in r²SCAN+rVV10, touch or overlap only slightly, and that functional can close a real gap."]}, "run_times": {"this_property": ["Our DFT code, r²SCAN+rVV10 single point with density of states (6 atoms, 324 k-points, 2,023-point k-mesh for the density of states): 35 s on 16 vCPUs (Intel Xeon)."]}}